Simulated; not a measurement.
{"material": "amorphous SiO₂/largely crystalline HfO₂ with an oxide layer of 50% Hg and 50% Zr", "family": "dipole layers between amorphous silica and largely crystalline hafnia", "design": {"dopant": "Zr", "codopant": "Hg", "share": 50}, "added_cations_1e14_per_cm2": {"Hg": 3.63, "Zr": 3.63}, "method": "Learned potentials made this structure. NEP89 quenched the two films, and PET-MAD relaxed them, and then, with every mass set to 25 u, melted the middle of the stack at 5000 K, held it at 3200 K for 4.5 ps, cooled it to 1400 K in 9 ps and then to 100 K, and relaxed it. r²SCAN at 500 eV (PAW, Γ point, dipole correction) then relaxed it for up to 12 steps, towards 0.12 eV/Å. Atoms tagged 0 stayed where the potentials put them, and those tagged 2 moved as one body. The undoped stacks' and crystalline oxides' values were calculated beforehand in the DFT code, with the same PAW files. A threshold shift is the vacuum step of a blank, which is the same stack with a layer of HfO₂, less this stack's.", "check_against_measurements": "This method missed its check: for six elements, differences between mean shifts were 0.32 V off, where 0.25 was allowed and predicting no change gives 0.44. That supports a large change's direction, and not its size. The other quantities are unchecked. No measured shift was compared for Hg. No measured shift was compared for Zr.", "limits": "There is no silicon channel, gate metal or fixed charge, and the layer was put at the interface by hand. The potentials have no explicit long-range electrostatics. PET-MAD's energies favour large dipoles more than r²SCAN's do, so it probably exaggerates differences between layers. The slab's free faces can set its gap. The melt's height is fixed by an assumed volume for each oxide, which the added thickness mostly repeats.", "note": "This is one small glass. Its step scatters from glass to glass by 0.6 to 1.2 V, depending on the layer, so only the mean of many is a prediction. A state's shares are as the DFT code divides it among the atoms, and another division would give other shares.", "zero_of_the_shifts": "The blank only adds HfO₂ to HfO₂, which should shift nothing, yet its vacuum step lies 0.26 ± 0.05 V from that of the stack with no layer, for an unknown cause. So the zero of these shifts is unsure by about that much, and those from the blank were mostly more negative than the measured ones.", "left_out_of_the_mean_because": "the gap was under 0.2 eV", "r2SCAN": {"vacuum_step_hafnia_less_silica_eV": -1.133, "slab_gap_eV": 0.047, "highest_filled_state_shares": {"O": 0.82, "Si": 0.0, "Hf": 0.04, "Zr": 0.0, "Hg": 0.13}, "lowest_empty_state_shares": {"O": 0.67, "Si": 0.01, "Hf": 0.03, "Zr": 0.01, "Hg": 0.29}, "threshold_shift_V": -0.692, "largest_force_left_eV_per_angstrom": 0.077, "dopants": {"Hg": {"effective_coordination_number": 2.87, "oxygen_bond_angstrom": 2.21, "share_of_its_oxygens_on_Si": 0.73, "share_of_its_oxygens_on_Hf": 0.27}, "Zr": {"effective_coordination_number": 5.56, "oxygen_bond_angstrom": 2.102, "share_of_its_oxygens_on_Si": 0.6, "share_of_its_oxygens_on_Hf": 0.35}}, "Si_O_Si_bridges": 40, "oxygens_on_one_Si": 17, "O_O_bonds": 0}, "structure_from_the_learned_potentials": {"cell_angstrom": [10.5, 10.5, 29.0], "elements": "O Si O O O O O O Si Si O O O Si O O O Si O O Si O O O Si Si O Si Si Si Si O O O O O O Si Si O Si O Si O O O O O Si Si O O O Si O O O Si O O Si O Si O O Si Si O O O O O Hf O O O Hf O O O O O O O O O Hf O Hf O O O O O O O Hf O O O O O Hf O Hf O O O Hf O Hf Hf Hf O O O Hf O Hf Hf O O O Hf Hf O Hf O Hf O O Hf O O O Hf O Hf Hf Hf O Hf O O Zr O O O Zr Hg O O O O O Hg O Zr Hg O O O Zr Hg", "tags": "11000011000111110101000110110001100010001001010111000100100101010110100021211122221122221212212211122111121222221212111121122122212211111212211111111111111111111111", "positions_angstrom": [[9.223, 5.103, 9.785], [0.702, 1.224, 9.341], [7.84, 9.416, 5.69], [8.157, 5.403, 7.479], [1.144, 0.239, 5.936], [3.814, 4.537, 5.677], [7.182, 0.71, 9.533], [5.386, 2.322, 10.4], [5.002, 1.686, 6.212], [2.759, 5.348, 6.639], [5.724, 2.92, 5.466], [4.173, 4.121, 13.719], [4.785, 10.445, 9.956], [3.118, 2.999, 13.189], [6.632, 8.466, 10.151], [5.045, 7.496, 11.97], [7.448, 3.324, 8.987], [8.966, 5.533, 11.317], [1.737, 1.59, 8.058], [1.309, 8.642, 11.806], [8.158, 5.497, 5.851], [0.932, 2.723, 5.738], [3.029, 6.828, 6.058], [10.145, 6.594, 11.716], [1.873, 10.163, 11.633], [9.995, 9.21, 8.742], [9.722, 8.635, 10.204], [10.246, 8.215, 11.668], [6.322, 9.556, 6.256], [4.019, 7.942, 6.674], [8.679, 4.283, 8.529], [5.483, 5.892, 9.952], [9.417, 8.826, 12.878], [1.177, 5.092, 6.538], [6.14, 9.698, 7.873], [0.122, 8.522, 5.693], [3.474, 2.153, 11.866], [4.744, 5.787, 8.536], [5.435, 4.437, 5.92], [9.903, 0.354, 8.791], [6.168, 7.066, 10.902], [5.652, 0.36, 5.595], [0.051, 3.935, 6.316], [1.623, 3.597, 12.878], [9.838, 3.474, 7.711], [3.106, 2.129, 14.611], [8.956, 8.503, 7.729], [1.652, 0.169, 10.135], [5.852, 6.926, 15.983], [6.362, 2.096, 9.121], [4.578, 7.365, 8.11], [5.369, 8.294, 5.842], [9.338, 4.465, 5.362], [4.533, 1.056, 11.194], [8.583, 6.984, 5.451], [2.973, 9.179, 6.583], [0.185, 2.242, 10.52], [1.333, 9.26, 6.54], [5.412, 1.902, 7.757], [8.256, 2.925, 16.936], [9.041, 8.372, 6.107], [3.464, 10.165, 11.86], [1.845, 1.586, 6.439], [5.512, 0.551, 12.456], [5.596, 4.886, 7.483], [6.747, 2.672, 17.577], [6.206, 9.879, 9.446], [3.397, 1.702, 6.029], [1.086, 0.637, 12.693], [3.217, 5.222, 8.222], [0.969, 8.95, 8.097], [6.674, 5.241, 5.222], [6.572, 7.73, 23.352], [5.945, 5.283, 15.673], [0.028, 5.991, 23.725], [9.364, 5.993, 20.184], [8.357, 8.86, 14.564], [9.298, 2.629, 20.13], [2.47, 9.487, 23.772], [5.275, 9.479, 23.722], [2.788, 4.232, 21.948], [0.069, 4.243, 21.762], [9.517, 8.255, 18.025], [4.503, 0.347, 18.18], [2.471, 5.982, 23.766], [8.044, 0.733, 21.961], [6.57, 0.73, 23.348], [7.716, 9.484, 23.778], [0.763, 9.278, 17.391], [0.075, 0.734, 21.765], [9.193, 6.25, 14.848], [0.02, 2.495, 23.716], [2.794, 0.732, 21.957], [0.28, 1.985, 14.719], [5.325, 7.724, 21.764], [8.047, 7.737, 21.968], [9.306, 1.437, 15.97], [6.463, 8.793, 19.383], [0.108, 9.782, 15.459], [5.318, 4.229, 21.756], [2.464, 2.486, 23.767], [7.364, 7.604, 15.873], [5.736, 0.181, 19.64], [2.028, 4.883, 19.224], [4.126, 4.08, 19.232], [0.077, 7.748, 21.772], [8.042, 0.144, 15.312], [8.041, 4.238, 21.955], [3.909, 5.981, 22.239], [7.712, 2.484, 23.767], [9.159, 5.987, 22.252], [1.321, 4.236, 23.345], [2.744, 1.213, 18.529], [5.324, 0.726, 21.761], [10.423, 5.128, 17.732], [5.274, 5.975, 23.717], [4.447, 7.801, 19.159], [8.528, 2.551, 14.02], [8.286, 7.742, 19.571], [9.198, 6.549, 16.916], [5.269, 2.482, 23.714], [7.747, 6.411, 18.204], [1.348, 10.26, 19.173], [1.326, 7.737, 23.355], [1.321, 0.736, 23.35], [4.053, 9.488, 20.201], [3.91, 9.483, 22.244], [7.716, 5.98, 23.776], [9.154, 2.487, 22.242], [4.261, 6.011, 19.994], [0.026, 9.495, 23.736], [3.905, 2.483, 22.238], [3.905, 2.324, 20.093], [6.754, 9.125, 13.585], [5.86, 2.447, 16.195], [1.875, 6.081, 17.57], [9.249, 4.254, 12.256], [6.566, 4.231, 23.344], [0.09, 4.202, 19.614], [9.163, 9.487, 22.256], [2.795, 7.735, 21.96], [10.164, 0.828, 19.622], [1.071, 2.383, 19.166], [2.538, 7.836, 18.285], [10.48, 2.59, 12.581], [3.377, 2.976, 17.589], [4.956, 7.537, 14.75], [3.155, 9.554, 14.346], [4.806, 9.063, 13.245], [3.206, 6.414, 14.021], [3.206, 5.278, 16.392], [2.083, 0.349, 16.794], [0.69, 7.335, 16.507], [9.857, 0.489, 17.659], [7.516, 6.3, 11.483], [7.725, 4.471, 14.686], [9.093, 9.608, 20.174], [1.787, 0.382, 14.785], [6.992, 1.563, 13.251], [5.882, 3.873, 18.319], [6.916, 1.469, 18.659], [5.145, 7.243, 17.388], [4.3, 3.626, 15.812], [0.688, 6.133, 14.038]]}, "structure_after_r2SCAN": {"cell_angstrom": [10.5, 10.5, 29.0], "elements": "O Si O O O O O O Si Si O O O Si O O O Si O O Si O O O Si Si O Si Si Si Si O O O O O O Si Si O Si O Si O O O O O Si Si O O O Si O O O Si O O Si O Si O O Si Si O O O O O Hf O O O Hf O O O O O O O O O Hf O Hf O O O O O O O Hf O O O O O Hf O Hf O O O Hf O Hf Hf Hf O O O Hf O Hf Hf O O O Hf Hf O Hf O Hf O O Hf O O O Hf O Hf Hf Hf O Hf O O Zr O O O Zr Hg O O O O O Hg O Zr Hg O O O Zr Hg", "tags": "11000011000111110101000110110001100010001001010111000100100101010110100021211122221122221212212211122111121222221212111121122122212211111212211111111111111111111111", "positions_angstrom": [[9.253, 5.074, 9.796], [0.726, 1.199, 9.314], [7.84, 9.416, 5.69], [8.157, 5.403, 7.479], [1.144, 0.239, 5.936], [3.814, 4.537, 5.677], [7.214, 0.707, 9.519], [5.433, 2.312, 10.392], [5.002, 1.686, 6.212], [2.759, 5.348, 6.639], [5.724, 2.92, 5.466], [4.309, 4.22, 13.471], [4.841, 10.41, 9.998], [3.234, 3.09, 13.017], [6.704, 8.46, 10.126], [5.129, 7.531, 11.956], [7.448, 3.324, 8.987], [9.001, 5.521, 11.318], [1.737, 1.59, 8.058], [1.41, 8.578, 11.754], [8.158, 5.497, 5.851], [0.932, 2.723, 5.738], [3.029, 6.828, 6.058], [10.231, 6.531, 11.725], [1.924, 10.11, 11.562], [9.995, 9.21, 8.742], [9.772, 8.606, 10.209], [10.34, 8.156, 11.649], [6.322, 9.556, 6.256], [4.019, 7.942, 6.674], [8.679, 4.283, 8.529], [5.508, 5.901, 9.947], [9.548, 8.785, 12.872], [1.177, 5.092, 6.538], [6.14, 9.698, 7.873], [0.122, 8.522, 5.693], [3.424, 2.186, 11.704], [4.744, 5.787, 8.536], [5.435, 4.437, 5.92], [9.903, 0.354, 8.791], [6.228, 7.066, 10.866], [5.652, 0.36, 5.595], [0.051, 3.935, 6.316], [1.72, 3.72, 12.798], [9.838, 3.474, 7.711], [3.365, 2.177, 14.405], [8.956, 8.503, 7.729], [1.679, 0.123, 10.08], [6.207, 6.814, 15.787], [6.382, 2.089, 9.096], [4.578, 7.365, 8.11], [5.369, 8.294, 5.842], [9.338, 4.465, 5.362], [4.557, 1.078, 11.166], [8.583, 6.984, 5.451], [2.973, 9.179, 6.583], [0.239, 2.228, 10.496], [1.333, 9.26, 6.54], [5.412, 1.902, 7.757], [8.589, 2.985, 16.67], [9.041, 8.372, 6.107], [3.494, 10.2, 11.875], [1.845, 1.586, 6.439], [5.473, 0.673, 12.513], [5.596, 4.886, 7.483], [7.09, 2.699, 17.306], [6.252, 9.873, 9.436], [3.397, 1.702, 6.029], [1.131, 0.597, 12.613], [3.217, 5.222, 8.222], [0.969, 8.95, 8.097], [6.674, 5.241, 5.222], [7.015, 7.707, 23.134], [6.211, 5.194, 15.384], [0.471, 5.969, 23.507], [9.831, 6.055, 19.955], [8.487, 8.977, 14.524], [9.741, 2.607, 19.894], [2.913, 9.465, 23.554], [5.718, 9.456, 23.503], [3.232, 4.21, 21.73], [0.512, 4.22, 21.544], [9.874, 8.224, 17.773], [4.934, 0.292, 17.911], [2.914, 5.959, 23.548], [8.488, 0.71, 21.743], [7.014, 0.708, 23.13], [8.159, 9.461, 23.56], [1.101, 9.26, 17.176], [0.518, 0.712, 21.547], [9.638, 5.725, 14.851], [0.464, 2.472, 23.498], [3.237, 0.71, 21.739], [0.628, 2.063, 14.665], [5.768, 7.702, 21.545], [8.49, 7.715, 21.749], [9.62, 1.427, 15.844], [6.873, 8.803, 19.154], [0.38, 9.853, 15.299], [5.761, 4.206, 21.537], [2.908, 2.464, 23.549], [7.756, 7.414, 15.622], [6.147, 0.208, 19.417], [2.52, 4.826, 18.993], [4.563, 4.053, 19.08], [0.52, 7.726, 21.554], [8.23, 0.146, 15.447], [8.484, 4.216, 21.737], [4.352, 5.959, 22.02], [8.155, 2.461, 23.549], [9.602, 5.965, 22.033], [1.764, 4.213, 23.127], [3.18, 1.123, 18.347], [5.767, 0.703, 21.542], [10.87, 5.077, 17.608], [5.717, 5.952, 23.499], [4.885, 7.783, 18.975], [8.891, 2.173, 13.75], [8.688, 7.781, 19.377], [9.611, 6.416, 16.761], [5.713, 2.46, 23.496], [8.154, 6.334, 18.082], [1.759, 10.175, 18.941], [1.77, 7.715, 23.137], [1.764, 0.714, 23.132], [4.468, 9.514, 19.959], [4.353, 9.46, 22.026], [8.16, 5.958, 23.558], [9.597, 2.465, 22.024], [4.694, 5.993, 19.804], [0.47, 9.473, 23.518], [4.348, 2.46, 22.019], [4.418, 2.243, 19.86], [6.909, 9.323, 13.527], [6.202, 2.427, 15.925], [2.276, 6.069, 17.39], [9.204, 4.234, 12.287], [7.01, 4.209, 23.125], [0.601, 4.113, 19.432], [9.606, 9.465, 22.038], [3.238, 7.712, 21.742], [10.621, 0.802, 19.45], [1.575, 2.321, 19.066], [2.989, 7.782, 18.074], [10.598, 2.5, 12.524], [3.782, 2.945, 17.388], [5.284, 7.565, 14.664], [3.298, 9.402, 14.314], [4.947, 9.128, 13.201], [3.578, 6.408, 13.918], [3.465, 5.255, 16.072], [2.438, 0.361, 16.599], [1.06, 7.279, 16.272], [10.246, 0.503, 17.509], [7.572, 6.316, 11.478], [7.947, 4.355, 14.332], [9.525, 9.592, 19.959], [2.041, 0.421, 14.642], [7.184, 1.448, 13.085], [6.235, 3.914, 18.017], [7.268, 1.519, 18.405], [5.599, 7.092, 17.242], [4.6, 3.566, 15.619], [0.997, 5.716, 13.896]]}, "run_times": ["melt and quench of 2 cells with the learned potential PET-MAD, 64 runs (164 atoms): 2,432 to 6,068 s each on 4 vCPUs (AMD EPYC, Intel Xeon).", "r²SCAN relaxation, 117 runs (164 atoms): 139 to 2,108 s each on 16 vCPUs (AMD EPYC, Intel Xeon).", "HSE06 single point, 2 runs (164 atoms): 415 to 482 s each on 16 vCPUs (AMD EPYC)."]}